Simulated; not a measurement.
{"formula": "BaSrBi2O6", "space_group": "P2_1", "property": "relaxed structure and formation energy", "method": {"name": "r²SCAN", "program": "dft", "known_error": "On oxides and halides in our tests, it missed measured formation enthalpies by 0.07 eV per atom and volumes by 1% on average. Its competing phases and elements may have used any of our builds. Put on one zero, their energies agreed within 0.13 meV per atom in nine of ten, but about one magnetic run in fifty ended in another state."}, "notes": ["A learned potential took the relaxation's first steps, and DFT finished it. No distortion of lower symmetry was looked for, except any that an order of spins or orbitals brings, so the crystal may be unstable against one.", "The values with spin–orbit coupling rest on a further run, with no atom moved. All the others leave it out. In our tests on four compounds of Pb, formation energies lay 0.12 eV per atom below measured enthalpies on average without the coupling, and 0.03 below with it.", "The hull is built from a list of measured and predicted phases of these elements, in the same method. Most of those were relaxed by a learned potential and then loosely by DFT, which in a few left the potential's cell as it was.", "Without spin–orbit coupling, which lowers free atoms of Tl, Pb, Bi and Po, the cohesive energy is too high.", "A label such as Bi1 counts that element's sites, in the structure's order.", "The formation energy is relative to bcc Ba, fcc Sr (ferromagnetic in r²SCAN, unlike the real metal; the moments lower that metal by about 8 meV per Sr atom), rhombohedral Bi and O₂ molecules.", "Our list of phases has no other structure of this formula, so none was compared.", "With spin–orbit coupling a gap in r²SCAN is usually too narrow, so it needn't be nearer the real one than the gap without."], "values": {"formation_energy_eV_per_atom": -1.991, "energy_above_hull_meV_per_atom": 4, "cohesive_energy_eV_per_atom": 4.53, "band_gap_eV": 0.72, "gap_is_direct": false, "least_direct_gap_eV": 1.43, "density_g_per_cm3": 7.63, "volume_Å3_per_atom": 16.07, "magnetic_order": "none", "formation_energy_with_spin_orbit_eV_per_atom": -1.895, "band_gap_with_spin_orbit_eV": 0.59, "least_direct_gap_with_spin_orbit_eV": 1.32, "dimensions_of_bonding": 3, "is_polar": true, "nearest_neighbours_Å": {"Bi–O": 2.11, "Sr–O": 2.53, "Ba–O": 2.67}, "neighbours": {"Ba": "10 O at 2.67 to 3.40 Å [2 more O at 3.76 to 3.83 Å]", "Sr": "8 O at 2.53 to 2.93 Å", "Bi1": "6 O at 2.11 to 2.15 Å [BiO₆ octahedron, angles 85 to 94°]", "Bi2": "6 O at 2.21 to 2.48 Å [BiO₆ octahedron, uneven bonds, angles 84 to 95°]", "O1 and O2": "2 Bi at 2.12 to 2.29 Å (152 to 153° apart), 2 Ba (1 at 2.67 to 2.68 and 1 at 3.03 to 3.06 Å) and 1 Sr at 2.93 Å", "O3": "2 Bi at 2.15 and 2.21 Å (146° apart) and 2 Sr at 2.53 and 2.65 Å", "O4": "2 Bi at 2.11 and 2.48 Å and 4 Ba (2 at 2.69 to 2.82 and 2 at 3.39 to 3.40 Å)", "O5 and O6": "2 Bi at 2.12 to 2.37 Å, 2 Sr at 2.57 to 2.79 Å and 1 Ba at 3.18 to 3.25 Å"}, "shortest_distances_of_other_pairs_Å": {"Sr–Bi": 3.48, "Ba–Bi": 3.65}, "lowest_mixture_of_other_formulas": [{"formula": "BaBiO3", "space_group": "C2/m", "share_of_atoms": 0.5, "formation_energy_eV_per_atom": -1.995, "structure_is_from": "the Materials Project"}, {"formula": "SrBiO3", "space_group": "P2_1/c", "share_of_atoms": 0.5, "formation_energy_eV_per_atom": -1.995, "structure_is_from": "the Materials Project"}], "energy_above_that_mixture_meV_per_atom": 4}, "structure": {"cell": {"a": 6.044, "b": 6.135, "c": 8.67, "beta": 90.56}, "sites": [["Ba", "2a", 0.2417, 0, 0.0014], ["Sr", "2a", 0.2616, 0.9242, 0.5], ["Bi", "2a", 0.2472, 0.4691, 0.2604], ["Bi", "2a", 0.2482, 0.4681, 0.7407], ["O", "2a", 0.0378, 0.7737, 0.7784], ["O", "2a", 0.0523, 0.7549, 0.2186], ["O", "2a", 0.1491, 0.5071, 0.4962], ["O", "2a", 0.3175, 0.4534, 0.0224], ["O", "2a", 0.4436, 0.193, 0.3128], ["O", "2a", 0.4763, 0.1717, 0.6884]], "relaxed_in": "r²SCAN", "before_relaxation": {"source": "a guess, made by putting other elements into another crystal's structure, and relaxing or resizing it with learned potentials", "space_group": "P2_1", "cell": {"a": 6.044, "b": 6.136, "c": 8.644, "beta": 90.33}, "sites": [["Ba", "2a", 0.2428, 0, 0.0014], ["Sr", "2a", 0.2611, 0.9216, 0.5009], ["Bi", "2a", 0.2462, 0.4674, 0.2598], ["Bi", "2a", 0.248, 0.4658, 0.7411], ["O", "2a", 0.0386, 0.7733, 0.7778], ["O", "2a", 0.0528, 0.7528, 0.2181], ["O", "2a", 0.1485, 0.5082, 0.495], ["O", "2a", 0.3155, 0.4523, 0.0208], ["O", "2a", 0.4412, 0.1915, 0.3113], ["O", "2a", 0.476, 0.1683, 0.6911]]}}, "notes_on_the_results": {"notes": ["Through its 10 O, Ba shares faces with 2 Ba and 4 Bi, edges with 2 Ba, 2 Sr and 4 Bi, and corners with 4 Ba and 4 Sr. Through its 8 O, Sr shares faces with 2 Bi, edges with 2 Ba, 2 Sr and 4 Bi, and corners with 4 Ba, 2 Sr and 2 Bi. Through its 6 O, each Bi shares faces with 2 Ba and 1 Sr, edges with 2 Ba and 2 Sr, and corners with 1 Sr and 6 Bi (Bi–O–Bi 146 to 158°).", "The relaxed crystal is itself among the listed phases, one built by analogy with a form of BaSrPb₂O₆.", "No moments survive from a start with parallel spins.", "The band gap is indirect, from the zone-boundary point k = (0.5, 0.5, −0.5) to a point near k = (0.47, 0.02, −0.47). The least direct gap lies at a point near k = (0.43, 0.02, −0.37). Here k is in the reciprocal axes of the conventional cell.", "At its size, the gap in r²SCAN is typically 20 to 40% too narrow, by our tests, and can be under half the real one."]}, "run_times": {"relaxation_and_ground_state": ["The learned potential PET-MAD, first guess at the structure, which DFT may not use (20 atoms): 18 s on 4 vCPUs (AMD EPYC).", "r²SCAN single point, 2 runs (20 atoms, 36 k-points): 33 s and 50 s (spin-polarised) on 4 vCPUs (AMD EPYC).", "r²SCAN single point (20 atoms, 108 k-points): 19 s on 16 vCPUs (AMD EPYC).", "r²SCAN relaxation (20 atoms, 60 k-points, 6 steps): 15 s on 16 vCPUs (AMD EPYC).", "r²SCAN single point with band energies, 4 runs (20 atoms, 72 k-points): from 14 s (bands at 17 k-points) to 31 s (bands at 141 k-points) on 16 vCPUs (AMD EPYC), summing to 82 s.", "r²SCAN+SOC single point with band energies, 2 runs (20 atoms, 36 k-points): 37 s (with a search for the band edges over many further k-points) and 47 s (bands at 16 k-points) on 16 vCPUs (AMD EPYC).", "Together these used 60 vCPU-minutes."]}}